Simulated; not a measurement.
{"formula": "CsCr3F9", "space_group": "P6/mmm", "property": "orbital make-up of the electronic states", "method": {"name": "r²SCAN+U (U = 1 eV on Cr), with Löwdin's projections of the states", "program": "our DFT code", "known_error": "In our tests on eleven compounds of Cr to Ni, VASP's U, which acts on other orbitals than our DFT code's, gave the d states 1 to 9 points more of the valence edge, in one made the lowest empty state another band's, and moved the d states' centre up by up to 0.4 eV and the anion's p down by up to 0.6 in the five where those were compared, while another choice of orbitals often changes a share by 10 to 60% of itself."}, "notes": ["Our DFT code projects the states on free atoms' orbitals, made orthogonal by Löwdin's method, and our own script averages over energy, so counts and shares are approximate.", "A shell's centre is the mean energy of the middle 80% of its filled states, over all its element's atoms, and its marks are the means around their 10% and 90% points. Its count includes its share of the bonds, so a formally empty shell has one too.", "What a shell has below the lowest energy that is counted, as in the 2s bands of N, O and F, is left out, so its count can be short.", "Energies are from the Fermi level, and states are counted down to −12 eV, or −17 for Cs 5p. A shell may have gaps between its marks, so its centre is a mean and needn't be a level. Weight in a distant band can pull a mark far out, and the centre too.", "The U lowers the filled states of the shell that it acts on and raises the empty ones, so these figures depend on its size.", "Densities of states are of both spins, and are converged to about 5%, except beside narrow peaks and in dips. Those at the Fermi level are averaged over about 0.1 eV, so beside a steep edge they take in its tail.", "The empty d shell of Cs isn't projected on, though those of Ca, Sr and Ba are. So the other atoms' figures take in part of that weight, and can read up to about a fifth higher than they would beside one of those three.", "The rest of the states lies in shells that aren't named, such as most elements' outer s, or in no orbital, as between the atoms. Most metals' empty p shells aren't projected on, so their neighbours' counts and shares take in part of that weight.", "These states are calculated without spin–orbit coupling, which would split Cs 5p.", "The remaining notes are on the crystal's structure and ground state.", "r²SCAN+U can choose the wrong magnetic order, or give one to a crystal that really has none."], "caution": "The crystal's structure or ground state is in some doubt; see the notes after the results.", "structure": {"cell": {"a": 7.428, "c": 3.952}, "sites": [["Cs", "1a", 0, 0, 0], ["Cr", "3g", 0.5, 0, 0.5], ["F", "3f", 0.5, 0, 0], ["F", "6m", 0.2042, 0.4084, 0.5]], "relaxed_in": "r²SCAN+U (U = 1 eV on Cr)", "starting_structure": "a calculated one from the Alexandria database"}, "values": {"filled_shells": {"Cs 5p": {"electrons_per_atom": 6.0, "centre_eV": -9.54, "lower_mark_eV": -10.0, "upper_mark_eV": -8.3}, "Cr 3d": {"electrons_per_atom": 4.0, "centre_eV": -4.31, "lower_mark_eV": -8.2, "upper_mark_eV": -1.8}, "F 2p": {"electrons_per_atom": 5.7, "centre_eV": -6.93, "lower_mark_eV": -8.6, "upper_mark_eV": -5.4}}, "states_at_the_fermi_level_per_eV_per_atom": 0.1, "mean_states_per_eV_per_atom_in_ranges_from_the_fermi_level": {"−1.5 to 0 eV": 0.051, "−0.3 to 0 eV": 0.11, "0 to 0.3 eV": 0.12, "0 to 1.5 eV": 0.19}, "shares_at_the_fermi_level_percent": {"Cr 3d": 81, "F 2p": 11, "the rest": 8}, "states_at_the_fermi_level_per_eV_per_atom_of_its_element": {"Cr 3d": 0.35, "F 2p": 0.016}}, "ground_state": {"method": "r²SCAN+U", "program": "our DFT code", "energy_above_hull_meV_per_atom": 0, "magnetic_order": "ferromagnetic"}, "notes_on_the_results": {"notes": ["Within 1.5 eV of the Fermi level the density of states, per eV and atom and averaged over about 0.1 eV, is highest (0.30) at +0.75 eV. It stays above half of that from +0.28 to +1.23 eV. Unaveraged, it is under 0.002, as in a gap or a very light band, from about −2.23 to −0.73 eV.", "The remaining notes are on the crystal's structure and ground state.", "The electrons with a U may settle in several states, and this is the lowest that a search found in this cell.", "The ground state's Fermi level lies about 0.7 eV above a gap of about 1.5 eV, with 1 electron between them for every 13 atoms.", "The crystal comes out as a metal with its U, which suits insulators: a U favours moments, and an order of charges or orbitals that would open a gap can be missed."]}, "run_times": {"this_property": ["Our DFT code, r²SCAN+U single point with density of states (13 atoms, 324 k-points, 1,700-point k-mesh for the density of states, spin-polarised): 53 s on 16 vCPUs (Intel Xeon)."]}}